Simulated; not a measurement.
{"formula": "In3AsSe3", "space_group": "Cm", "property": "a calculation that gave no result", "of": {"calculation": "a switching path"}, "method": {"name": "a switching path, for the crystal as relaxed in r²SCAN+rVV10", "program": "The DFT code for the ground state"}, "caution": "The crystal's structure or ground state is in some doubt; see the notes after the results.", "structure": {"cell": {"a": 13.842, "b": 4.151, "c": 7.222, "beta": 100.05}, "sites": [["In", "2a", 0, 0, 0], ["In", "2a", 0.2285, 0, 0.7639], ["In", "2a", 0.488, 0, 0.4961], ["As", "2a", 0.4215, 0, 0.8107], ["Se", "2a", 0.1847, 0, 0.0887], ["Se", "2a", 0.6791, 0, 0.5337], ["Se", "2a", 0.9121, 0, 0.2988]], "relaxed_in": "r²SCAN+rVV10", "starting_structure": "a calculated one from the Materials Project"}, "ground_state": {"method": "r²SCAN+rVV10", "program": "dft", "energy_above_hull_meV_per_atom": 18, "magnetic_order": "none"}, "notes_on_the_results": {"notes": ["The polarisation would be the change from a reference, a non-polar structure halfway to the reversed crystal, and each one that DFT was given couldn't be relaxed, or changed too far as it relaxed. The search found only far references, which take a large shear, or a shift of over 1.2 Å for some atom or 0.56 Å as a root mean square. A real crystal may well not switch by so long a route. Of four far references that were found, DFT was given only the nearest two.", "The remaining notes are on the crystal's structure and ground state.", "In r²SCAN+rVV10, a gap as narrow as this crystal's is often half the real one, or less."]}, "run_times": {"this_calculation": ["The learned potential PET-OMat, screening of polarisation-switching paths (7 atoms, 4 paths): 28 s on 4 vCPUs (AMD EPYC).", "r²SCAN+rVV10 relaxation, 6 runs (7 atoms): from 21 s (96 k-points, 14 steps) to 52 s (630 k-points, 7 steps) on 16 vCPUs (AMD EPYC), summing to 3.5 min.", "Together these used 59 vCPU-minutes."]}}